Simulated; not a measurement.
{"material": "amorphous La₀.₈Sr₀.₂O₁.₄ on GaN", "family": "amorphous insulators on GaN and silicon carbide", "design": {"channel": "GaN", "host": "La", "guest": "Sr", "share": 0.2, "nitrogen": 0}, "what": "one periodic stack of amorphous La₀.₈Sr₀.₂O₁.₄ and GaN(0001), with two interfaces", "formula": "Ga120La32Sr8H18N120O65", "method": "Quenched from the melt with the learned potential PET-MAD, and partly relaxed in r²SCAN with the channel's inner planes held. The barriers use this stack's line-up, HSE06 edges for the channel, and dielectric-dependent PBE0 edges for the vibrating glass. The channel is two mirrored halves, whose backs are capped with hydrogen and face each other across a gap.", "check_against_measurements": {"summary": "Barriers for holes were compared with 18 photoemission values from three groups, mostly of simple oxides on GaN. A change of insulator within one group's values was 0.63 eV off, against 1.03 eV for predicting no change, but among the metal oxides alone it was hardly better than predicting no change. Barriers for electrons failed the same check (1.6 eV off, no better than no change), and oxynitrides, the interface's own dipole and the other properties are unchecked.", "properties": {"barrier for holes": {"bar": "missed, with an error in a change of 0.63 eV, where 0.5 was allowed and predicting no change gives 1.03", "least_change_taken_as_resolved": "0.65 eV"}}, "failed": {"barrier for electrons": "an error in a change of 1.63 eV, against a bar of 0.50 and 1.60 for predicting no change"}}, "known_limit": "Against 12 measured cases on GaN and SiC, ten of this method's conduction edges were within about 0.8 eV, as often high as low. MgO's was about 3 eV too low, and that of an oxide of Al and Ti 1.5 eV too high. So a change in the barrier for electrons between insulators was no better than predicting none.", "caveats": ["By our own rule, a cell is partly crystallised if its cations' strongest Bragg peak is over half a perfect crystal's. Glassy ones have 0.15 to 0.4 of it, and some lie between.", "The hybrid's gaps of these glasses can miss those of real films by about 2 eV either way. Silica's is 9.9 eV against a measured 8.9 (Afanas'ev and Stesmans, 2000), and MgO's barriers on GaN are 2.3 eV for holes and 0.1 for electrons, against a measured 1.2 and 2.8 (Supardan and colleagues, 2019)."], "against_photoemission": "This very pair wasn't compared. In the check's La₂O₃ on GaN, the barrier for holes is 0.97 eV below one group's measured value. This design may miss by another amount.", "quench_ps": 13.8, "partly_crystallised": false, "strongest_bragg_peak_of_the_cations": 0.361, "barriers_ev": {"electrons": 1.606, "holes": 0.171}, "r2scan_gap_at_one_k_point_ev": 1.987, "largest_force_left_ev_angstrom": 0.118, "structure_from_learned_potential": {"lattice_angstrom": [[9.567, 5.524, 0.0], [-9.567, 5.524, 0.0], [0.0, 0.0, 49.841]], "sites_fractional": [["Ga", 0.983, 0.4788, 0.5616], ["Ga", 0.164, 0.832, 0.5564], ["Ga", 0.004, 0.0118, 0.5648], ["Ga", 0.1746, 0.3369, 0.561], ["Ga", 0.331, 0.6664, 0.5635], ["Ga", 0.3369, 0.1652, 0.5653], ["Ga", 0.5021, 0.5072, 0.5637], ["Ga", 0.674, 0.8402, 0.5645], ["Ga", 0.5066, 0.001, 0.5656], ["Ga", 0.6671, 0.3333, 0.5554], ["Ga", 0.8332, 0.6664, 0.5656], ["Ga", 0.8448, 0.1908, 0.5603], ["N", 0.1554, 0.6584, 0.5514], ["N", 0.3371, 0.9976, 0.5512], ["N", 0.1744, 0.1679, 0.5502], ["N", 0.3379, 0.5058, 0.5493], ["N", 0.5015, 0.8344, 0.5513], ["N", 0.4996, 0.3345, 0.5506], ["N", 0.6727, 0.6723, 0.5506], ["N", 0.8376, 0.0135, 0.5512], ["N", 0.6661, 0.1661, 0.5488], ["N", 0.8323, 0.5026, 0.549], ["N", 0.9982, 0.8377, 0.5513], ["N", 0.0131, 0.3382, 0.5461], ["Ga", 0.1659, 0.6638, 0.5105], ["Ga", 0.3361, 0.002, 0.5108], ["Ga", 0.1673, 0.1664, 0.5112], ["Ga", 0.334, 0.5008, 0.5106], ["Ga", 0.5008, 0.8334, 0.5118], ["Ga", 0.4976, 0.3338, 0.5105], ["Ga", 0.6672, 0.6675, 0.5115], ["Ga", 0.8338, 0.0012, 0.5114], ["Ga", 0.6662, 0.1644, 0.5095], ["Ga", 0.8349, 0.5026, 0.5097], ["Ga", 0.9974, 0.834, 0.5109], ["Ga", 0.0019, 0.3336, 0.5086], ["N", 0.0, 0.5, 0.498], ["N", 0.1667, 0.8333, 0.498], ["N", 0.0, 0.0, 0.498], ["N", 0.1667, 0.3333, 0.498], ["N", 0.3333, 0.6667, 0.498], ["N", 0.3333, 0.1667, 0.498], ["N", 0.5, 0.5, 0.498], ["N", 0.6667, 0.8333, 0.498], ["N", 0.5, 0.0, 0.498], ["N", 0.6667, 0.3333, 0.498], ["N", 0.8333, 0.6667, 0.498], ["N", 0.8333, 0.1667, 0.498], ["Ga", 0.0, 0.5, 0.4587], ["Ga", 0.1667, 0.8333, 0.4587], ["Ga", 0.0, 0.0, 0.4587], ["Ga", 0.1667, 0.3333, 0.4587], ["Ga", 0.3333, 0.6667, 0.4587], ["Ga", 0.3333, 0.1667, 0.4587], ["Ga", 0.5, 0.5, 0.4587], ["Ga", 0.6667, 0.8333, 0.4587], ["Ga", 0.5, 0.0, 0.4587], ["Ga", 0.6667, 0.3333, 0.4587], ["Ga", 0.8333, 0.6667, 0.4587], ["Ga", 0.8333, 0.1667, 0.4587], ["N", 0.1667, 0.6667, 0.4459], ["N", 0.3333, 1.0, 0.4459], ["N", 0.1667, 0.1667, 0.4459], ["N", 0.3333, 0.5, 0.4459], ["N", 0.5, 0.8333, 0.4459], ["N", 0.5, 0.3333, 0.4459], ["N", 0.6667, 0.6667, 0.4459], ["N", 0.8333, 1.0, 0.4459], ["N", 0.6667, 0.1667, 0.4459], ["N", 0.8333, 0.5, 0.4459], ["N", 0.0, 0.8333, 0.4459], ["N", 1.0, 0.3333, 0.4459], ["Ga", 0.1667, 0.6667, 0.4066], ["Ga", 0.3333, 1.0, 0.4066], ["Ga", 0.1667, 0.1667, 0.4066], ["Ga", 0.3333, 0.5, 0.4066], ["Ga", 0.5, 0.8333, 0.4066], ["Ga", 0.5, 0.3333, 0.4066], ["Ga", 0.6667, 0.6667, 0.4066], ["Ga", 0.8333, 1.0, 0.4066], ["Ga", 0.6667, 0.1667, 0.4066], ["Ga", 0.8333, 0.5, 0.4066], ["Ga", 0.0, 0.8333, 0.4066], ["Ga", 1.0, 0.3333, 0.4066], ["N", 0.0, 0.5, 0.3938], ["N", 0.1667, 0.8333, 0.3938], ["N", 0.0, 0.0, 0.3938], ["N", 0.1667, 0.3333, 0.3938], ["N", 0.3333, 0.6667, 0.3938], ["N", 0.3333, 0.1667, 0.3938], ["N", 0.5, 0.5, 0.3938], ["N", 0.6667, 0.8333, 0.3938], ["N", 0.5, 0.0, 0.3938], ["N", 0.6667, 0.3333, 0.3938], ["N", 0.8333, 0.6667, 0.3938], ["N", 0.8333, 0.1667, 0.3938], ["Ga", 0.0, 0.5, 0.3545], ["Ga", 0.1667, 0.8333, 0.3545], ["Ga", 0.0, 0.0, 0.3545], ["Ga", 0.1667, 0.3333, 0.3545], ["Ga", 0.3333, 0.6667, 0.3545], ["Ga", 0.3333, 0.1667, 0.3545], ["Ga", 0.5, 0.5, 0.3545], ["Ga", 0.6667, 0.8333, 0.3545], ["Ga", 0.5, 0.0, 0.3545], ["Ga", 0.6667, 0.3333, 0.3545], ["Ga", 0.8333, 0.6667, 0.3545], ["Ga", 0.8333, 0.1667, 0.3545], ["N", 0.1667, 0.6667, 0.3417], ["N", 0.3333, 1.0, 0.3417], ["N", 0.1667, 0.1667, 0.3417], ["N", 0.3333, 0.5, 0.3417], ["N", 0.5, 0.8333, 0.3417], ["N", 0.5, 0.3333, 0.3417], ["N", 0.6667, 0.6667, 0.3417], ["N", 0.8333, 1.0, 0.3417], ["N", 0.6667, 0.1667, 0.3417], ["N", 0.8333, 0.5, 0.3417], ["N", 0.0, 0.8333, 0.3417], ["N", 1.0, 0.3333, 0.3417], ["H", 0.3333, 1.0, 0.3212], ["H", 0.1667, 0.1667, 0.3212], ["H", 0.3333, 0.5, 0.3212], ["H", 0.5, 0.8333, 0.3212], ["H", 0.6667, 0.6667, 0.3212], ["H", 0.6667, 0.1667, 0.3212], ["H", 0.8333, 0.5, 0.3212], ["H", 0.0, 0.8333, 0.3212], ["H", 1.0, 0.3333, 0.3212], ["Ga", 0.0012, 0.5011, 0.9976], ["Ga", 0.1635, 0.8295, 0.0084], ["Ga", 0.0089, 0.9993, 0.998], ["Ga", 0.168, 0.3351, 0.9995], ["Ga", 0.3374, 0.664, 0.0016], ["Ga", 0.3352, 0.1658, 0.0104], ["Ga", 0.4993, 0.4912, 0.998], ["Ga", 0.6668, 0.8283, 0.9983], ["Ga", 0.4891, 0.9897, 0.9996], ["Ga", 0.6691, 0.3235, 0.001], ["Ga", 0.8308, 0.6587, 0.9982], ["Ga", 0.8325, 0.1595, 0.9978], ["N", 0.1678, 0.6643, 0.0134], ["N", 0.3299, 0.9963, 0.0156], ["N", 0.1675, 0.1669, 0.0135], ["N", 0.336, 0.4958, 0.013], ["N", 0.503, 0.8322, 0.0131], ["N", 0.5045, 0.3307, 0.0139], ["N", 0.6648, 0.6594, 0.0118], ["N", 0.8389, 0.9954, 0.0111], ["N", 0.6626, 0.153, 0.0128], ["N", 0.8343, 0.4959, 0.0124], ["N", 0.9958, 0.8282, 0.013], ["N", 0.9984, 0.3319, 0.0115], ["Ga", 0.1663, 0.6633, 0.0531], ["Ga", 0.3349, 0.9989, 0.0549], ["Ga", 0.1633, 0.1668, 0.0532], ["Ga", 0.3342, 0.4989, 0.052], ["Ga", 0.5016, 0.8336, 0.052], ["Ga", 0.504, 0.3371, 0.0534], ["Ga", 0.6663, 0.6661, 0.0512], ["Ga", 0.8333, 0.9995, 0.0509], ["Ga", 0.6669, 0.1645, 0.0518], ["Ga", 0.8344, 0.5003, 0.0516], ["Ga", 0.9965, 0.8327, 0.0528], ["Ga", 0.9989, 0.333, 0.0511], ["N", 0.0, 0.5, 0.065], ["N", 0.1667, 0.8333, 0.065], ["N", 0.0, 0.0, 0.065], ["N", 0.1667, 0.3333, 0.065], ["N", 0.3333, 0.6667, 0.065], ["N", 0.3333, 0.1667, 0.065], ["N", 0.5, 0.5, 0.065], ["N", 0.6667, 0.8333, 0.065], ["N", 0.5, 0.0, 0.065], ["N", 0.6667, 0.3333, 0.065], ["N", 0.8333, 0.6667, 0.065], ["N", 0.8333, 0.1667, 0.065], ["Ga", 0.0, 0.5, 0.1042], ["Ga", 0.1667, 0.8333, 0.1042], ["Ga", 0.0, 0.0, 0.1042], ["Ga", 0.1667, 0.3333, 0.1042], ["Ga", 0.3333, 0.6667, 0.1042], ["Ga", 0.3333, 0.1667, 0.1042], ["Ga", 0.5, 0.5, 0.1042], ["Ga", 0.6667, 0.8333, 0.1042], ["Ga", 0.5, 0.0, 0.1042], ["Ga", 0.6667, 0.3333, 0.1042], ["Ga", 0.8333, 0.6667, 0.1042], ["Ga", 0.8333, 0.1667, 0.1042], ["N", 0.1667, 0.6667, 0.1171], ["N", 0.3333, 1.0, 0.1171], ["N", 0.1667, 0.1667, 0.1171], ["N", 0.3333, 0.5, 0.1171], ["N", 0.5, 0.8333, 0.1171], ["N", 0.5, 0.3333, 0.1171], ["N", 0.6667, 0.6667, 0.1171], ["N", 0.8333, 1.0, 0.1171], ["N", 0.6667, 0.1667, 0.1171], ["N", 0.8333, 0.5, 0.1171], ["N", 0.0, 0.8333, 0.1171], ["N", 1.0, 0.3333, 0.1171], ["Ga", 0.1667, 0.6667, 0.1563], ["Ga", 0.3333, 1.0, 0.1563], ["Ga", 0.1667, 0.1667, 0.1563], ["Ga", 0.3333, 0.5, 0.1563], ["Ga", 0.5, 0.8333, 0.1563], ["Ga", 0.5, 0.3333, 0.1563], ["Ga", 0.6667, 0.6667, 0.1563], ["Ga", 0.8333, 1.0, 0.1563], ["Ga", 0.6667, 0.1667, 0.1563], ["Ga", 0.8333, 0.5, 0.1563], ["Ga", 0.0, 0.8333, 0.1563], ["Ga", 1.0, 0.3333, 0.1563], ["N", 0.0, 0.5, 0.1692], ["N", 0.1667, 0.8333, 0.1692], ["N", 0.0, 0.0, 0.1692], ["N", 0.1667, 0.3333, 0.1692], ["N", 0.3333, 0.6667, 0.1692], ["N", 0.3333, 0.1667, 0.1692], ["N", 0.5, 0.5, 0.1692], ["N", 0.6667, 0.8333, 0.1692], ["N", 0.5, 0.0, 0.1692], ["N", 0.6667, 0.3333, 0.1692], ["N", 0.8333, 0.6667, 0.1692], ["N", 0.8333, 0.1667, 0.1692], ["Ga", 0.0, 0.5, 0.2084], ["Ga", 0.1667, 0.8333, 0.2084], ["Ga", 0.0, 0.0, 0.2084], ["Ga", 0.1667, 0.3333, 0.2084], ["Ga", 0.3333, 0.6667, 0.2084], ["Ga", 0.3333, 0.1667, 0.2084], ["Ga", 0.5, 0.5, 0.2084], ["Ga", 0.6667, 0.8333, 0.2084], ["Ga", 0.5, 0.0, 0.2084], ["Ga", 0.6667, 0.3333, 0.2084], ["Ga", 0.8333, 0.6667, 0.2084], ["Ga", 0.8333, 0.1667, 0.2084], ["N", 0.1667, 0.6667, 0.2213], ["N", 0.3333, 1.0, 0.2213], ["N", 0.1667, 0.1667, 0.2213], ["N", 0.3333, 0.5, 0.2213], ["N", 0.5, 0.8333, 0.2213], ["N", 0.5, 0.3333, 0.2213], ["N", 0.6667, 0.6667, 0.2213], ["N", 0.8333, 1.0, 0.2213], ["N", 0.6667, 0.1667, 0.2213], ["N", 0.8333, 0.5, 0.2213], ["N", 0.0, 0.8333, 0.2213], ["N", 1.0, 0.3333, 0.2213], ["H", 0.3333, 1.0, 0.2417], ["H", 0.1667, 0.1667, 0.2417], ["H", 0.3333, 0.5, 0.2417], ["H", 0.5, 0.8333, 0.2417], ["H", 0.6667, 0.6667, 0.2417], ["H", 0.6667, 0.1667, 0.2417], ["H", 0.8333, 0.5, 0.2417], ["H", 0.0, 0.8333, 0.2417], ["H", 1.0, 0.3333, 0.2417], ["O", 0.021, 0.6838, 0.8211], ["La", 0.7783, 0.1567, 0.7483], ["O", 0.4684, 0.633, 0.8634], ["O", 0.0627, 0.0005, 0.9626], ["La", 0.4205, 0.0264, 0.6386], ["O", 0.0034, 0.3553, 0.7642], ["La", 0.6553, 0.9222, 0.6872], ["La", 0.2472, 0.7549, 0.9368], ["O", 0.7393, 0.9593, 0.7722], ["O", 0.9743, 0.0498, 0.8179], ["O", 0.8118, 0.3208, 0.7135], ["La", 0.5786, 0.2237, 0.6982], ["O", 0.8292, 0.1549, 0.9609], ["O", 0.6665, 0.6353, 0.9165], ["O", 0.6581, 0.2947, 0.9654], ["O", 0.3523, 0.1577, 0.6016], ["La", 0.6159, 0.0986, 0.9381], ["La", 0.5322, 0.7729, 0.7543], ["La", 0.4995, 0.6925, 0.6268], ["La", 0.4474, 0.4769, 0.6846], ["O", 0.5628, 0.9781, 0.7253], ["O", 0.841, 0.6608, 0.9614], ["O", 0.2423, 0.305, 0.7894], ["O", 0.4788, 0.2298, 0.9205], ["La", 0.8579, 0.843, 0.9372], ["O", 0.543, 0.3797, 0.8059], ["La", 0.7872, 0.4729, 0.8174], ["La", 0.7797, 0.2391, 0.8673], ["O", 0.1863, 0.2084, 0.9038], ["O", 0.8793, 0.333, 0.5897], ["La", 0.6903, 0.4465, 0.9327], ["Sr", 0.2388, 0.7123, 0.8014], ["O", 0.6437, 0.1164, 0.6595], ["La", 0.6074, 0.4384, 0.7587], ["La", 0.0075, 0.0582, 0.8668], ["O", 0.9831, 0.2726, 0.6453], ["O", 0.0111, 0.0278, 0.6013], ["O", 0.8422, 0.5951, 0.772], ["O", 0.3162, 0.2971, 0.8486], ["O", 0.338, 0.6657, 0.9655], ["Sr", 0.1276, 0.0526, 0.6985], ["Sr", 0.2367, 0.4178, 0.7465], ["O", 0.9343, 0.8421, 0.8906], ["O", 0.867, 0.0773, 0.7114], ["La", 0.4736, 0.6303, 0.9359], ["O", 0.4965, 0.6901, 0.7079], ["O", 0.4779, 0.5509, 0.7665], ["Sr", 0.9781, 0.5306, 0.7398], ["Sr", 0.3087, 0.749, 0.6994], ["O", 0.417, 0.9669, 0.965], ["La", 0.8926, 0.8403, 0.6303], ["O", 0.8159, 0.2784, 0.8195], ["O", 0.5486, 0.0345, 0.6015], ["O", 0.5414, 0.0824, 0.8658], ["Sr", 0.3588, 0.1293, 0.8789], ["La", 0.9708, 0.8338, 0.7985], ["Sr", 0.7032, 0.6685, 0.8696], ["O", 0.2533, 0.8274, 0.8902], ["La", 0.4763, 0.8538, 0.8745], ["O", 0.1738, 0.323, 0.9629], ["La", 0.3008, 0.1692, 0.8117], ["O", 0.4831, 0.7719, 0.8041], ["O", 0.0121, 0.2761, 0.8619], ["O", 0.2061, 0.9556, 0.7838], ["O", 0.1559, 0.3355, 0.5971], ["O", 0.4644, 0.2582, 0.6584], ["La", 0.214, 0.2106, 0.6282], ["Sr", 0.6312, 0.4429, 0.6248], ["O", 0.215, 0.2949, 0.704], ["O", 0.2958, 0.471, 0.6474], ["O", 0.7931, 0.9514, 0.6517], ["O", 0.2245, 0.5476, 0.9134], ["La", 0.0376, 0.2964, 0.8097], ["O", 0.1119, 0.9959, 0.6524], ["O", 0.4311, 0.8332, 0.6568], ["O", 0.7498, 0.9821, 0.8649], ["O", 0.6305, 0.6186, 0.6528], ["O", 0.4898, 0.8514, 0.9186], ["O", 0.7986, 0.2961, 0.9131], ["O", 0.1218, 0.5249, 0.7052], ["La", 0.373, 0.9899, 0.7502], ["O", 0.2964, 0.7394, 0.7532], ["O", 0.5704, 0.2084, 0.7533], ["O", 0.5691, 0.4127, 0.7133], ["La", 0.7819, 0.1059, 0.6234], ["O", 0.1488, 0.9695, 0.8473], ["La", 0.4429, 0.5345, 0.8148], ["La", 0.0024, 0.3001, 0.691], ["La", 0.2805, 0.2082, 0.9441], ["O", 0.4856, 0.4494, 0.9615], ["O", 0.3061, 0.6638, 0.5997], ["La", 0.0145, 0.3523, 0.9364], ["O", 0.6641, 0.8133, 0.9616], ["O", 0.6985, 0.8563, 0.6008], ["O", 0.3127, 0.0037, 0.7083], ["O", 0.4978, 0.5095, 0.5997], ["O", 0.2192, 0.5094, 0.8254], ["O", 0.0272, 0.5299, 0.9611], ["O", 0.7472, 0.7313, 0.821], ["La", 0.0493, 0.7442, 0.8672], ["La", 0.7161, 0.9281, 0.818], ["O", 0.8466, 0.6449, 0.6016], ["La", 0.1238, 0.4796, 0.6237], ["La", 0.2447, 0.4329, 0.8737], ["O", 0.8094, 0.5101, 0.8626]]}, "structure_after_r2scan": {"lattice_angstrom": [[9.567, 5.524, 0.0], [-9.567, 5.524, 0.0], [0.0, 0.0, 49.841]], "sites_fractional": [["Ga", 0.9817, 0.4811, 0.5611], ["Ga", 0.1638, 0.8329, 0.5571], ["Ga", 0.0035, 0.0137, 0.5652], ["Ga", 0.1723, 0.3392, 0.5619], ["Ga", 0.3308, 0.6682, 0.5637], ["Ga", 0.3348, 0.1671, 0.5655], ["Ga", 0.5016, 0.5099, 0.5648], ["Ga", 0.6728, 0.8415, 0.5642], ["Ga", 0.5051, 0.0022, 0.5651], ["Ga", 0.6722, 0.3343, 0.5584], ["Ga", 0.8323, 0.6697, 0.5664], ["Ga", 0.8419, 0.1891, 0.5597], ["N", 0.1551, 0.6596, 0.5508], ["N", 0.3356, 0.9994, 0.551], ["N", 0.1733, 0.1711, 0.5503], ["N", 0.3367, 0.5066, 0.5495], ["N", 0.5005, 0.8356, 0.5509], ["N", 0.5028, 0.3365, 0.5519], ["N", 0.6718, 0.6737, 0.5507], ["N", 0.8374, 0.0139, 0.5507], ["N", 0.6647, 0.1662, 0.5483], ["N", 0.8316, 0.5066, 0.5492], ["N", 0.9985, 0.8396, 0.5515], ["N", 0.0109, 0.3389, 0.5462], ["Ga", 0.1657, 0.6641, 0.5107], ["Ga", 0.3358, 0.002, 0.5111], ["Ga", 0.1672, 0.167, 0.5115], ["Ga", 0.3339, 0.5008, 0.5111], ["Ga", 0.5007, 0.8337, 0.5118], ["Ga", 0.499, 0.3343, 0.5116], ["Ga", 0.6672, 0.6675, 0.5119], ["Ga", 0.8338, 0.0013, 0.5115], ["Ga", 0.6658, 0.1653, 0.5097], ["Ga", 0.8337, 0.5025, 0.5102], ["Ga", 0.9972, 0.834, 0.5113], ["Ga", 0.002, 0.3337, 0.5088], ["N", 0.0, 0.5, 0.498], ["N", 0.1667, 0.8333, 0.498], ["N", 0.0, 0.0, 0.498], ["N", 0.1667, 0.3333, 0.498], ["N", 0.3333, 0.6667, 0.498], ["N", 0.3333, 0.1667, 0.498], ["N", 0.5, 0.5, 0.498], ["N", 0.6667, 0.8333, 0.498], ["N", 0.5, 0.0, 0.498], ["N", 0.6667, 0.3333, 0.498], ["N", 0.8333, 0.6667, 0.498], ["N", 0.8333, 0.1667, 0.498], ["Ga", 0.0, 0.5, 0.4587], ["Ga", 0.1667, 0.8333, 0.4587], ["Ga", 0.0, 0.0, 0.4587], ["Ga", 0.1667, 0.3333, 0.4587], ["Ga", 0.3333, 0.6667, 0.4587], ["Ga", 0.3333, 0.1667, 0.4587], ["Ga", 0.5, 0.5, 0.4587], ["Ga", 0.6667, 0.8333, 0.4587], ["Ga", 0.5, 0.0, 0.4587], ["Ga", 0.6667, 0.3333, 0.4587], ["Ga", 0.8333, 0.6667, 0.4587], ["Ga", 0.8333, 0.1667, 0.4587], ["N", 0.1667, 0.6667, 0.4459], ["N", 0.3333, 1.0, 0.4459], ["N", 0.1667, 0.1667, 0.4459], ["N", 0.3333, 0.5, 0.4459], ["N", 0.5, 0.8333, 0.4459], ["N", 0.5, 0.3333, 0.4459], ["N", 0.6667, 0.6667, 0.4459], ["N", 0.8333, 1.0, 0.4459], ["N", 0.6667, 0.1667, 0.4459], ["N", 0.8333, 0.5, 0.4459], ["N", 0.0, 0.8333, 0.4459], ["N", 1.0, 0.3333, 0.4459], ["Ga", 0.1667, 0.6667, 0.4066], ["Ga", 0.3333, 1.0, 0.4066], ["Ga", 0.1667, 0.1667, 0.4066], ["Ga", 0.3333, 0.5, 0.4066], ["Ga", 0.5, 0.8333, 0.4066], ["Ga", 0.5, 0.3333, 0.4066], ["Ga", 0.6667, 0.6667, 0.4066], ["Ga", 0.8333, 1.0, 0.4066], ["Ga", 0.6667, 0.1667, 0.4066], ["Ga", 0.8333, 0.5, 0.4066], ["Ga", 0.0, 0.8333, 0.4066], ["Ga", 1.0, 0.3333, 0.4066], ["N", 0.0, 0.5, 0.3938], ["N", 0.1667, 0.8333, 0.3938], ["N", 0.0, 0.0, 0.3938], ["N", 0.1667, 0.3333, 0.3938], ["N", 0.3333, 0.6667, 0.3938], ["N", 0.3333, 0.1667, 0.3938], ["N", 0.5, 0.5, 0.3938], ["N", 0.6667, 0.8333, 0.3938], ["N", 0.5, 0.0, 0.3938], ["N", 0.6667, 0.3333, 0.3938], ["N", 0.8333, 0.6667, 0.3938], ["N", 0.8333, 0.1667, 0.3938], ["Ga", 0.0, 0.5, 0.3545], ["Ga", 0.1667, 0.8333, 0.3545], ["Ga", 0.0, 0.0, 0.3545], ["Ga", 0.1667, 0.3333, 0.3545], ["Ga", 0.3333, 0.6667, 0.3545], ["Ga", 0.3333, 0.1667, 0.3545], ["Ga", 0.5, 0.5, 0.3545], ["Ga", 0.6667, 0.8333, 0.3545], ["Ga", 0.5, 0.0, 0.3545], ["Ga", 0.6667, 0.3333, 0.3545], ["Ga", 0.8333, 0.6667, 0.3545], ["Ga", 0.8333, 0.1667, 0.3545], ["N", 0.1667, 0.6667, 0.3417], ["N", 0.3333, 1.0, 0.3417], ["N", 0.1667, 0.1667, 0.3417], ["N", 0.3333, 0.5, 0.3417], ["N", 0.5, 0.8333, 0.3417], ["N", 0.5, 0.3333, 0.3417], ["N", 0.6667, 0.6667, 0.3417], ["N", 0.8333, 1.0, 0.3417], ["N", 0.6667, 0.1667, 0.3417], ["N", 0.8333, 0.5, 0.3417], ["N", 0.0, 0.8333, 0.3417], ["N", 1.0, 0.3333, 0.3417], ["H", 0.3333, 1.0, 0.3212], ["H", 0.1667, 0.1667, 0.3212], ["H", 0.3333, 0.5, 0.3212], ["H", 0.5, 0.8333, 0.3212], ["H", 0.6667, 0.6667, 0.3212], ["H", 0.6667, 0.1667, 0.3212], ["H", 0.8333, 0.5, 0.3212], ["H", 0.0, 0.8333, 0.3212], ["H", 1.0, 0.3333, 0.3212], ["Ga", 0.9991, 0.5019, 0.9969], ["Ga", 0.1631, 0.8314, 0.007], ["Ga", 0.0056, 0.9984, 0.9981], ["Ga", 0.1646, 0.3382, 0.9999], ["Ga", 0.3346, 0.6655, 0.0012], ["Ga", 0.3344, 0.1677, 0.0088], ["Ga", 0.4954, 0.4932, 0.9979], ["Ga", 0.6638, 0.8304, 0.9979], ["Ga", 0.4858, 0.9902, 1.0], ["Ga", 0.664, 0.3223, 0.9999], ["Ga", 0.827, 0.6574, 0.9977], ["Ga", 0.8328, 0.1616, 0.9985], ["N", 0.1655, 0.6655, 0.0133], ["N", 0.3278, 0.9985, 0.0157], ["N", 0.1659, 0.1681, 0.013], ["N", 0.3335, 0.4979, 0.0133], ["N", 0.5006, 0.833, 0.0133], ["N", 0.5023, 0.3329, 0.0139], ["N", 0.6623, 0.6615, 0.0116], ["N", 0.8369, 0.9957, 0.0114], ["N", 0.6611, 0.154, 0.0127], ["N", 0.8304, 0.4941, 0.0119], ["N", 0.9938, 0.8271, 0.0128], ["N", 0.9959, 0.3339, 0.0122], ["Ga", 0.166, 0.6638, 0.0526], ["Ga", 0.3345, 0.9994, 0.0545], ["Ga", 0.1638, 0.167, 0.0526], ["Ga", 0.334, 0.4995, 0.0518], ["Ga", 0.5013, 0.8335, 0.0518], ["Ga", 0.5035, 0.3369, 0.0529], ["Ga", 0.6659, 0.6662, 0.0508], ["Ga", 0.8329, 0.9993, 0.0508], ["Ga", 0.6667, 0.1649, 0.0515], ["Ga", 0.8338, 0.4999, 0.051], ["Ga", 0.9965, 0.8323, 0.0523], ["Ga", 0.9984, 0.3335, 0.0512], ["N", 0.0, 0.5, 0.065], ["N", 0.1667, 0.8333, 0.065], ["N", 0.0, 0.0, 0.065], ["N", 0.1667, 0.3333, 0.065], ["N", 0.3333, 0.6667, 0.065], ["N", 0.3333, 0.1667, 0.065], ["N", 0.5, 0.5, 0.065], ["N", 0.6667, 0.8333, 0.065], ["N", 0.5, 0.0, 0.065], ["N", 0.6667, 0.3333, 0.065], ["N", 0.8333, 0.6667, 0.065], ["N", 0.8333, 0.1667, 0.065], ["Ga", 0.0, 0.5, 0.1042], ["Ga", 0.1667, 0.8333, 0.1042], ["Ga", 0.0, 0.0, 0.1042], ["Ga", 0.1667, 0.3333, 0.1042], ["Ga", 0.3333, 0.6667, 0.1042], ["Ga", 0.3333, 0.1667, 0.1042], ["Ga", 0.5, 0.5, 0.1042], ["Ga", 0.6667, 0.8333, 0.1042], ["Ga", 0.5, 0.0, 0.1042], ["Ga", 0.6667, 0.3333, 0.1042], ["Ga", 0.8333, 0.6667, 0.1042], ["Ga", 0.8333, 0.1667, 0.1042], ["N", 0.1667, 0.6667, 0.1171], ["N", 0.3333, 1.0, 0.1171], ["N", 0.1667, 0.1667, 0.1171], ["N", 0.3333, 0.5, 0.1171], ["N", 0.5, 0.8333, 0.1171], ["N", 0.5, 0.3333, 0.1171], ["N", 0.6667, 0.6667, 0.1171], ["N", 0.8333, 1.0, 0.1171], ["N", 0.6667, 0.1667, 0.1171], ["N", 0.8333, 0.5, 0.1171], ["N", 0.0, 0.8333, 0.1171], ["N", 1.0, 0.3333, 0.1171], ["Ga", 0.1667, 0.6667, 0.1563], ["Ga", 0.3333, 1.0, 0.1563], ["Ga", 0.1667, 0.1667, 0.1563], ["Ga", 0.3333, 0.5, 0.1563], ["Ga", 0.5, 0.8333, 0.1563], ["Ga", 0.5, 0.3333, 0.1563], ["Ga", 0.6667, 0.6667, 0.1563], ["Ga", 0.8333, 1.0, 0.1563], ["Ga", 0.6667, 0.1667, 0.1563], ["Ga", 0.8333, 0.5, 0.1563], ["Ga", 0.0, 0.8333, 0.1563], ["Ga", 1.0, 0.3333, 0.1563], ["N", 0.0, 0.5, 0.1692], ["N", 0.1667, 0.8333, 0.1692], ["N", 0.0, 0.0, 0.1692], ["N", 0.1667, 0.3333, 0.1692], ["N", 0.3333, 0.6667, 0.1692], ["N", 0.3333, 0.1667, 0.1692], ["N", 0.5, 0.5, 0.1692], ["N", 0.6667, 0.8333, 0.1692], ["N", 0.5, 0.0, 0.1692], ["N", 0.6667, 0.3333, 0.1692], ["N", 0.8333, 0.6667, 0.1692], ["N", 0.8333, 0.1667, 0.1692], ["Ga", 0.0, 0.5, 0.2084], ["Ga", 0.1667, 0.8333, 0.2084], ["Ga", 0.0, 0.0, 0.2084], ["Ga", 0.1667, 0.3333, 0.2084], ["Ga", 0.3333, 0.6667, 0.2084], ["Ga", 0.3333, 0.1667, 0.2084], ["Ga", 0.5, 0.5, 0.2084], ["Ga", 0.6667, 0.8333, 0.2084], ["Ga", 0.5, 0.0, 0.2084], ["Ga", 0.6667, 0.3333, 0.2084], ["Ga", 0.8333, 0.6667, 0.2084], ["Ga", 0.8333, 0.1667, 0.2084], ["N", 0.1667, 0.6667, 0.2213], ["N", 0.3333, 1.0, 0.2213], ["N", 0.1667, 0.1667, 0.2213], ["N", 0.3333, 0.5, 0.2213], ["N", 0.5, 0.8333, 0.2213], ["N", 0.5, 0.3333, 0.2213], ["N", 0.6667, 0.6667, 0.2213], ["N", 0.8333, 1.0, 0.2213], ["N", 0.6667, 0.1667, 0.2213], ["N", 0.8333, 0.5, 0.2213], ["N", 0.0, 0.8333, 0.2213], ["N", 1.0, 0.3333, 0.2213], ["H", 0.3333, 1.0, 0.2417], ["H", 0.1667, 0.1667, 0.2417], ["H", 0.3333, 0.5, 0.2417], ["H", 0.5, 0.8333, 0.2417], ["H", 0.6667, 0.6667, 0.2417], ["H", 0.6667, 0.1667, 0.2417], ["H", 0.8333, 0.5, 0.2417], ["H", 0.0, 0.8333, 0.2417], ["H", 1.0, 0.3333, 0.2417], ["O", 0.9872, 0.6861, 0.8215], ["La", 0.7523, 0.1968, 0.7511], ["O", 0.4513, 0.6379, 0.8652], ["O", 0.0557, 0.9948, 0.963], ["La", 0.4141, 0.0478, 0.6373], ["O", 0.984, 0.3951, 0.7661], ["La", 0.6434, 0.9573, 0.6887], ["La", 0.2346, 0.7537, 0.9364], ["O", 0.7077, 0.9939, 0.7722], ["O", 0.9458, 0.0745, 0.819], ["O", 0.7819, 0.3512, 0.7153], ["La", 0.5444, 0.2385, 0.6985], ["O", 0.8302, 0.1565, 0.9618], ["O", 0.6545, 0.6346, 0.9163], ["O", 0.6289, 0.2777, 0.965], ["O", 0.3357, 0.1557, 0.6017], ["La", 0.617, 0.0806, 0.9403], ["La", 0.5074, 0.8076, 0.7546], ["La", 0.4983, 0.7218, 0.6279], ["La", 0.423, 0.511, 0.6867], ["O", 0.538, 0.0179, 0.7247], ["O", 0.8264, 0.6536, 0.9613], ["O", 0.2216, 0.3265, 0.7888], ["O", 0.4378, 0.2517, 0.9163], ["La", 0.8477, 0.8384, 0.9369], ["O", 0.5251, 0.4168, 0.8087], ["La", 0.7659, 0.4757, 0.8154], ["La", 0.7489, 0.2492, 0.8675], ["O", 0.1195, 0.2216, 0.9087], ["O", 0.8622, 0.3342, 0.588], ["La", 0.6572, 0.4322, 0.9319], ["Sr", 0.2136, 0.738, 0.8024], ["O", 0.637, 0.1471, 0.659], ["La", 0.5761, 0.462, 0.7591], ["La", 0.9814, 0.0738, 0.8676], ["O", 0.9695, 0.2957, 0.6459], ["O", 0.0068, 0.0329, 0.6013], ["O", 0.8045, 0.5986, 0.7724], ["O", 0.2434, 0.2617, 0.8521], ["O", 0.3339, 0.6674, 0.9654], ["Sr", 0.0994, 0.089, 0.7008], ["Sr", 0.2137, 0.4509, 0.7483], ["O", 0.9135, 0.8496, 0.8914], ["O", 0.8509, 0.1118, 0.7125], ["La", 0.4626, 0.6335, 0.9345], ["O", 0.4765, 0.7258, 0.7083], ["O", 0.4567, 0.5874, 0.7668], ["Sr", 0.9591, 0.5678, 0.7406], ["Sr", 0.2868, 0.7859, 0.6995], ["O", 0.4094, 0.9623, 0.9659], ["La", 0.8767, 0.8554, 0.6315], ["O", 0.7831, 0.2664, 0.8179], ["O", 0.5445, 0.0436, 0.6006], ["O", 0.5082, 0.0826, 0.861], ["Sr", 0.3221, 0.1059, 0.8779], ["La", 0.9507, 0.8649, 0.8042], ["Sr", 0.6841, 0.6733, 0.8693], ["O", 0.2341, 0.8424, 0.8908], ["La", 0.4584, 0.8603, 0.8734], ["O", 0.1586, 0.3314, 0.9637], ["La", 0.2911, 0.2026, 0.8116], ["O", 0.4606, 0.8082, 0.8059], ["O", 0.9848, 0.2991, 0.8625], ["O", 0.1852, 0.9808, 0.7867], ["O", 0.1461, 0.3447, 0.5975], ["O", 0.4346, 0.2634, 0.657], ["La", 0.2064, 0.222, 0.6297], ["Sr", 0.6193, 0.4623, 0.6281], ["O", 0.1899, 0.3345, 0.7052], ["O", 0.291, 0.4937, 0.6471], ["O", 0.7554, 0.9538, 0.6507], ["O", 0.2118, 0.5557, 0.9132], ["La", 0.0229, 0.3214, 0.8109], ["O", 0.0808, 0.0204, 0.6551], ["O", 0.4121, 0.8558, 0.6568], ["O", 0.7249, 0.005, 0.8675], ["O", 0.6174, 0.6378, 0.6542], ["O", 0.4748, 0.8525, 0.918], ["O", 0.7674, 0.2843, 0.9144], ["O", 0.0923, 0.5637, 0.7033], ["La", 0.3439, 0.0165, 0.7521], ["O", 0.2705, 0.7663, 0.7539], ["O", 0.5421, 0.2324, 0.7592], ["O", 0.5296, 0.4236, 0.7136], ["La", 0.7729, 0.1274, 0.6239], ["O", 0.0941, 0.9538, 0.8461], ["La", 0.4429, 0.5872, 0.8151], ["La", 0.9743, 0.3348, 0.6919], ["La", 0.2508, 0.2118, 0.9426], ["O", 0.4727, 0.4523, 0.9618], ["O", 0.3041, 0.6805, 0.5992], ["La", 0.0036, 0.3491, 0.934], ["O", 0.6566, 0.8264, 0.9611], ["O", 0.6943, 0.8638, 0.6001], ["O", 0.2828, 0.0351, 0.7106], ["O", 0.4926, 0.5236, 0.6003], ["O", 0.2073, 0.5375, 0.8275], ["O", 0.024, 0.5322, 0.9608], ["O", 0.7151, 0.7678, 0.8223], ["La", 0.0206, 0.7429, 0.8675], ["La", 0.6936, 0.9783, 0.8182], ["O", 0.8407, 0.656, 0.6027], ["La", 0.1221, 0.4976, 0.6241], ["La", 0.2214, 0.4431, 0.8729], ["O", 0.7859, 0.5099, 0.8622]]}, "definitions": "The barrier for holes is the channel's valence edge less the insulator's, and that for electrons is the insulator's conduction edge less the channel's. By our own rule, the glass's valence edge passes over one filled level for every 20 anions, which in oxides usually puts it 0.2 to 0.7 eV under the highest, and with nitrogen can put it further. Its conduction edge passes over up to as many empty levels that are spread over fewer than ten atoms.", "run_times": ["r²SCAN and HSE06 on the channel's crystal (4 atoms): 11 s on 16 vCPUs (Intel Xeon).", "melt, quench and vibrations of the glass with PET-MAD, 6 runs (96 atoms): 636 to 1,810 s each on 4 vCPUs (AMD EPYC, Intel Xeon).", "r²SCAN relaxation of the glass in the DFT code, 6 runs (96 atoms): 175 to 1,143 s each on 16 vCPUs (Intel Xeon).", "levels of the glass in the DFT code, once with HSE06 and twice with dielectric-dependent PBE0, 6 runs (96 atoms): 514 to 843 s each on 16 vCPUs (Intel Xeon).", "melt and quench of the insulator on the channel with PET-MAD, 10 runs (273 atoms): 1,053 to 2,240 s each on 16 vCPUs (AMD EPYC).", "r²SCAN relaxation of the stack in the DFT code, 10 runs (363 atoms): 537 to 1,832 s each on 16 vCPUs (AMD EPYC, Intel Xeon)."]}